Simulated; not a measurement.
{"film": "W", "face": "W(110)", "precursor": "WBr5", "co_reactants": ["O2", "H2"], "about": "A calculated cycle of thermal atomic layer deposition (ALD), in growth on one face of the film itself, so it says nothing of nucleation on another material. Its values are calculated, and use a measurement only where they say so. The precursor and the process may never have been tried, and volatility wasn't calculated. * marks an adsorbed species, (g) a gas and (s) a solid. Formulas show which atoms are joined, and no multiple bonds.", "caveat": "In rev-vdW-DF2's tests of this slab with Cl, CO and an adatom, a finer k-mesh than the energies' moved an energy of adsorption by up to 0.04 eV (2.1%), a wider cell (where the site was the same) by 0.010 eV (0.5%), and more held layers by 0.02 eV (0.8%), where the percentages are of those energies' mean size.", "series": ["Thermal ALD on W(110) with O2 and then H2, in which the metal's precursor changes", "Thermal ALD on W(110) from WBr5, in which the co-reactant changes", "Thermal ALD from WBr5 and O2 and then H2, in which the film or its face changes"], "conditions": "WBr5 at 10 Pa for 2 s, then O2 at 100 Pa for 10 s, then H2 at 100 Pa for 10 s, each followed by 5 s in vacuum.", "method": {"slab": "The slab was cut from the crystal at rev-vdW-DF2's lattice (a = 3.172 Å), and is 6.7 Å thick, with its lowest 50% of atoms held.", "dft": "Plane-wave PAW DFT in our DFT code. Each adsorbed fragment and each step was calculated alone on a slab about 11 to 14 Å wide. Learned potentials proposed poses and paths, and rev-vdW-DF2 gave the structures and the adsorbates' harmonic vibrations. r²SCAN+rVV10, optB88-vdW and RPBE are single points on those. optB88-vdW is close kin to rev-vdW-DF2, so their agreement shows little. RPBE has no dispersion, and can leave a molecule unbound on those structures, which acts as a false barrier to its landing, so its kinetics means little for bulky precursors.", "network": "The steps were listed by rule: the loss of each ligand, the scissions of small fragments, chosen transfers of H and of ligands, and the ways to volatile products. A step outside that list may be faster. A metal complex or silane that any of our cycles doses is taken only in the pose in which it lands, even where a step makes it on the face. Some have a form that is lower by 0.2 to about 2 eV, so such a step can be far too slow.", "rates": "Harmonic transition-state theory, on the adsorbates' own modes less a saddle's lowest, with those under 50 cm⁻¹ raised to that, and ideal gases with their full entropy. There's no tunnelling, and equivalent paths count once. Diffusion and a molecule's landing in its adsorbed state are assumed to have no barrier. An atom joins or leaves a solid, with no barrier, as a bare adatom. On a flat face a lone one usually lies well above the solid, so the last ligand may leave more easily at a real step or island. A metal atom can also do so with one of the face's O, as at a kink, and in a further run with one halogen. Either can give etching, which may or may not be real. Where DFT's layers of a compound film's own elements, or of Al or Zn, gather into islands, atoms also pass straight between those and the solids, which can speed etching as well as growth, though a step's values are a lone adatom's. Other atoms first have to leave theirs.", "simulation": "Our own mean-field rate equations, with 15 sites a nm² and nothing fitted to measurements, ran from the clean face for up to 100 cycles. Residues can go on building up for thousands, so even a growth that isn't marked as still changing may later fall, or stop. By-products never return, one with a metal, Si or B but no C or H leaves no faster than its vapour pressure in that functional allows (where it isn't also a reactant, and the calculated solids and 100 Pa of O2 can make it up; RPBE's is often many powers of ten above the others', and can give false etching), and the face keeps its structure. In a cycle, residues stay on top and block the face, and a solid that their chemical potentials favour is only noted. The precursor was also run by itself, on the steps that all its cycles on this face share, and once more with its metal's carbides, nitrides, oxides and phosphides free to grow and one atomic layer of the film within reach. Any carbon of its own can also become graphite, with no barrier, in a third such run, and in no other. In those three its own O, and its N except on a nitride, are crowded as its other fragments are. No other solid has a surface of its own, so the model can miss the growth of an oxide that ends a real window. The cycles ended sooner only where they repeated exactly, or were very slow to integrate. Any others are marked as still changing if their deposit varied by over 5% plus 0.005 atoms a nm² in the last 30, unless they swing. A swing's mean can depend on the time steps. Bare foreign adatoms that are under 1e-20 a site name no solid, unless the face also holds islands of them, or bare carbon chains. A gas whose solids weren't calculated is assumed to have another halide's vapour pressure: WBr3 takes WCl3's, WBr4 takes WCl4's, WOBr4 takes WOCl4's, WOBr3 takes WOCl3's, WOBr2 takes WOCl2's, WO2Br2 takes WO2Cl2's, WOBr takes WOCl's and WO2Br takes WO2Cl's. In rev-vdW-DF2 at 300 °C, 37 pairs of one metal's like chlorides, bromides and iodides, of which at least one was under 100 Pa, differed by a mean 0.8 powers of ten (6% of the free energy of vaporisation), and Mo's and Rh's fluorides by up to 4.", "crowding": "A fragment's binding weakens as in DFT's layers of it, or of one with the same two or more atoms other than H, and steeply beyond the densest, which a small cell can make too sharp for a large ligand. Any other, and NH3, is raised by the layer's spreading pressure times its van der Waals footprint, and if it's volatile by at most its binding. Any attraction in DFT's layers is left out, unless single atoms gather into islands. A gas with a calculated vapour pressure counts as volatile above 1e-4 Pa, a sharp switch that can itself start or stop the growth. Only this cycle's own layers lend their curves, so another cycle on this face may crowd the same fragment differently. A molecule that may lie on top of the layer takes almost no room, so one that evaporates slowly can pile up past a layer. A metal complex's saddle is raised as its reactants are, and any other by the mean of its two sides. There are no hydrogen bonds between unlike species, so NH3 and H2O are hindered too much. In 5678 of our rev-vdW-DF2 calculations of a fragment or a saddle in a layer of another, made after this rule was chosen, the mean rise was 0.52 eV, and 0.80 eV by this rule, whose mean error was 0.50 eV (77% of the rises' mean size). 40% of those layers were of O, CO, Cl or F, and 75% on pure metals. A full layer can jam, since a step's products need their whole size in it, which can give a false lack of growth. Growth can be very sensitive to those sizes: making one residue 7% smaller cut one cycle's a hundredfold, and giving fragments that differ only in H their own sizes, in place of one, moved some onsets by over 200 K, in several functionals alike. The model also assumes that H crowds only H, that bare metal atoms crowd only each other, that a co-reactant's own O, N, halogen, Si, B, Al or Zn species crowd only each other (but for O beside a halide or oxide precursor), and that all the rest crowd each other. In DFT's layers those groups do crowd each other. The assumption stands in for a real layer's defects and for reactions on top of it, so the groups' amounts can add up to more than a real face holds. One further run has a single group."}, "checks_against_measurements": ["This model missed our pass mark against published processes (70% of each outcome right, and temperatures within 50 K, better than guessing their median and 75% in order). So did an earlier version, whose cases guided its changes. It ran at its own doses, on flat faces, and is fitted to no case, but wasn't built blind to any. Growth counted, self-limited or not, at any temperature that the paper tried, unless one foreign solid stayed favoured. The figures are rev-vdW-DF2's. Its new cases are too few for a pass. Of 6 processes that grew the metal, it grew it in 3, but all of those are just old cases with one more dose. In 6 that grew an oxide or a nitride, it grew no metal, but nothing else either. For 7 precursors, its temperatures of decomposition were a mean 219 K from the published ones (42% of the absolute temperature; +162 K with its sign), or 120 K (23%; +40 K) if their carbon can become graphite, against 85 K for guessing their median. Many of the published ones are only upper bounds, and one is disputed. On the old cases, which are no test of the changes, it grew the metal in 19 of the 24 that did (RPBE in 4, and rev-vdW-DF2 in 2 if every adsorbate crowds every other), and wrongly in 3 of the 11 that didn't. It was off by 78 K (16%; +58 K) in 18 lowest reported temperatures of growth, against 47 K for guessing, and by 267 K (50%; +255 K) in 8 of decomposition, or 126 K (24%; +37 K) with graphite, against 86 K. Temperatures outside 50 to 650 °C count as those ends, and without graphite 9 of the 15 precursors didn't decompose below 650 °C. Most of the processes that grew the metal burn the ligands of Ru, Rh or Ir, and none confirms the model's growth from a chloride, or of a silicide or an aluminide.", "The model also missed our pass mark on published processes for Co, Cu, Ni, Pt, W and four nitrides, with no silicide or aluminide among them. They were listed beforehand, but the model was then changed after runs on closely related cycles, and a few weren't calculated. In rev-vdW-DF2 it grew the metal in 13 of 15 that did (7 if every adsorbate crowds every other, and 4 in RPBE), though two of those were only a Cu precursor's own decomposition. The count stayed at 13 until more of nitrogen's steps were added, which made it 14, but that came after these results had been seen, so the gain is no test. It grew the metal in just 2 of 12 more that had been set aside as poorer tests. It grew a conducting nitride in 2 of 10 that did, and only from 450 °C. Of 28 that gave an oxide, another nitride or nothing, it wrongly grew the conductor in 11 (4 with that crowding), and nothing in 14. With O₂ or O₃ as the only co-reactant, all 12 processes of Co, Cu, Ni and W really gave oxides, but it gave the metal in 7. It was off by a mean 122 K (23% of the absolute temperature; +89 K with its sign) in 11 lowest reported temperatures of growth, most of all on the nitrides, against 79 K for guessing their median. In 11 temperatures of decomposition, many only bounds and none on Cu or Ni, it was off by 264 K (51%; +264 K), or 135 K (26%; +84 K) with graphite, against 66 K. Those figures count as 650 °C the 2 that didn't grow below that, and the 7 that didn't decompose (1 with graphite).", "Against the tabulated enthalpies of 26 whole reactions of 12 precursors (halides, carbonyls and RuO₄), for each molecule of precursor, the mean absolute error was 1.57 eV (47% of the mean size) in rev-vdW-DF2, 1.59 (47%) in r²SCAN+rVV10, 1.94 (57%) in optB88-vdW and 1.76 (52%) in RPBE. Every one was too far uphill in every method, so the methods' spread doesn't show this error. VASP repeated three of them in all but RPBE, and was a further 0.05 to 0.36 eV uphill (2% to 13% of the error). In rev-vdW-DF2, 93 differences between them of over 0.3 eV (5.1 on average) were 15% off, and 95% had the right sign. So rev-vdW-DF2 missed our pass mark (0.5 eV and 15%). For 3 that burn two precursors' ligands, the mean absolute error was 5.53 eV (8.9% of the mean size) in rev-vdW-DF2, 4.46 (7.1%) in r²SCAN+rVV10, 5.67 (9.1%) in optB88-vdW and 4.88 (7.8%) in RPBE. So rev-vdW-DF2 missed our pass mark (the same).", "Against 15 barriers of small molecules on Ru, Rh, Ir and NiAl, derived from measurements (three are those of functionals that match molecular beams, one of them RPBE), the mean absolute error was 0.41 eV (46% of the mean size) in rev-vdW-DF2, 0.50 (55%) in r²SCAN+rVV10, 0.35 (39%) in optB88-vdW and 0.16 (18%) in RPBE. On average rev-vdW-DF2 put the 7 from the gas 0.56 eV (77%) too low, the 5 splittings on the surface 0.29 eV (31%) too low and the 3 recombinations 0.28 eV (22%) too high. In rev-vdW-DF2, 29 differences between them of over 0.2 eV (0.87 on average) were 58% off, and 86% had the right sign. So rev-vdW-DF2 missed our pass mark (0.2 eV and 25%, with differences under 50% off and 85% right in sign). RPBE met it. Trends between faces are barely tested. No measured case had a halogen, a precursor or a large ligand, or was on Mo or a silicide.", "Against 9 binding energies of H, O and small molecules on Ru, Rh and Ir, derived from measurements, the mean absolute error was 0.33 eV (29% of the mean size) in rev-vdW-DF2, 0.49 (43%) in r²SCAN+rVV10, 0.33 (29%) in optB88-vdW and 0.29 (25%) in RPBE. In rev-vdW-DF2, all of them were too strong. RPBE's error is mostly that of NH₃ and two alkanes, which it binds too weakly or not at all. In rev-vdW-DF2, 7 differences between them of over 0.2 eV (0.61 on average) were 25% off, and 100% had the right sign. So rev-vdW-DF2 missed our pass mark (0.2 eV and 25%, with differences under 50% off and 85% right in sign). Trends between faces are barely tested. No measured case had a halogen, a precursor or a large ligand, or was on Mo or a compound."], "this_network": {"fragments": 24, "steps": {"with a saddle": 23, "with no saddle on their lowest proposed path": 4, "with an estimated top": 2, "dropped, since a fragment of theirs falls apart by itself": 3, "left out for want of a value": 1}, "layers": 4, "left_out": ["H2* + Br* → HBr* + H*"]}, "how_steps_are_given": "Each functional's list is the reaction energy and the barrier (electronic, in eV), and log10 of the rate constant per second at 200, 300 and 400 °C. All are for the bare face, and count from reactants that lie apart, so crowding changes them. A rate is the constant times each reactant's coverage, and a landing's is for one site at its dose's pressure. The bonds and the prefactor are rev-vdW-DF2's, and the prefactor goes with the electronic barrier at 300 °C. The lists of fastest steps rank only scissions, chosen transfers and desorption, and not additions or most other reverse steps, which may be faster.", "cycle": {"simulation": "rev-vdW-DF2's at 400 °C", "outcome": "no growth of W, with solid W17O47 favoured", "route": "A closed route for one unit of film, which doesn't run at any useful rate. It's pieced together from the commonest steps in any of that simulation's cycles, with a preference for taking up a co-reactant and for ordinary by-products. On balance this route takes up no O2.", "net": {"reaction": "WBr5(g) + 5/2 H2(g) → W(s) + 5 HBr(g)", "electronic energy, and free energy at 200, 300 and 400 °C with each gas at 1 bar, in eV": {"rev-vdW-DF2": [0.91, -0.2, -0.42, -0.63], "r²SCAN+rVV10": [0.99, -0.12, -0.34, -0.55], "optB88-vdW": [1.3, 0.18, -0.04, -0.25], "RPBE": [0.76, -0.36, -0.58, -0.79]}, "agreement": "The functionals agree on the sign at 300 °C, where they differ by up to 0.54 eV, or 157% of its mean size.", "by_other_methods": {"about": "Enthalpy at 298 K, partly from measurement. The gases and the solid's free atoms are in each method, in Gaussians, with rev-vdW-DF2's vibrations. The atoms condense by their elements' measured enthalpies of sublimation (CRC Handbook, 2000), and a compound forms from its elements in rev-vdW-DF2. It has no spin–orbit coupling, whose lowering of a heavy atom would put deposition further downhill. No rate or simulation uses it. Against the tabulated enthalpies of 12 reductions of gaseous halides and oxides by H₂, the mean absolute error was 0.46 eV (20% of the mean size) in ωB97M-V, 0.55 (23%) in ωB97M(2) and 0.35 (15%) in CCSD(T). So ωB97M-V missed our pass mark (0.5 eV and 15%). On the 26 reactions by which the slabs' methods were checked, the mean absolute error was 0.72 eV (21% of the mean size) in ωB97M-V, 0.85 (25%) in ωB97M(2) and 0.32 (9.4%) in CCSD(T). On the 3 that burn ligands, the mean absolute error was 1.68 eV (2.7% of the mean size) in ωB97M-V, 1.68 (2.7%) in ωB97M(2) and 0.32 (2.1%) in CCSD(T) (on the 1 that gave a value). No scored case had Rh or Ir.", "enthalpy_at_25_°C_eV": {"CCSD(T)": 0.2, "ωB97M-V": -0.21, "ωB97M(2)": 0.66}}}, "doses": [{"dose": "WBr5", "sum": "WBr5(g) + 5 H* → W(s) + 5 HBr(g)", "steps": [{"step": "WBr5(g) → WBr5*", "rev-vdW-DF2": [-6.15, 0.0, 3.5, 3.5, 3.4], "r²SCAN+rVV10": [-6.75, 0.0, 3.5, 3.5, 3.4], "optB88-vdW": [-5.93, 0.0, 3.5, 3.5, 3.4], "RPBE": [-3.9, 0.0, 3.5, 3.5, 3.4]}, {"step": "WBr5* → WBr2* + 3 Br*, with no saddle by assumption", "note": "Many starts of WBr5* fell apart as they relaxed on the learned potential PET-MAD, so the simulation lets it split and rejoin with no saddle, beside any path that has one. DFT didn't test that.", "reaction_energy_eV": {"rev-vdW-DF2": -2.55, "r²SCAN+rVV10": -2.72, "optB88-vdW": -2.51, "RPBE": -2.64}}, {"step": "WBr2* → WBr* + Br*", "rev-vdW-DF2": [0.02, 0.46, 7.9, 8.7, 9.3], "r²SCAN+rVV10": [-0.11, 0.44, 8.1, 8.9, 9.5], "optB88-vdW": [0.03, 0.49, 7.5, 8.4, 9.1], "RPBE": [-0.17, 0.55, 7.0, 8.0, 8.7], "bonds_at_the_saddle": "W–Br 2.93 Å", "log10_prefactor": 12.8}, {"step": "WBr* → W* + Br*", "rev-vdW-DF2": [-0.19, 0.23, 10.0, 10.4, 10.7], "r²SCAN+rVV10": [-0.2, 0.29, 9.4, 9.9, 10.3], "optB88-vdW": [-0.12, 0.26, 9.7, 10.2, 10.5], "RPBE": [0.14, 0.54, 6.8, 7.7, 8.4], "bonds_at_the_saddle": "W–Br 2.94 Å", "log10_prefactor": 12.5}, {"step": "W* → W(s)", "reaction_energy_eV": {"rev-vdW-DF2": -1.3, "r²SCAN+rVV10": -1.36, "optB88-vdW": -1.22, "RPBE": -1.2}}, {"step": "HBr* → HBr(g)", "times": "5", "rev-vdW-DF2": [0.45, 0.45, 10.1, 10.8, 11.3], "r²SCAN+rVV10": [0.53, 0.53, 9.3, 10.1, 10.7], "optB88-vdW": [0.45, 0.45, 10.0, 10.7, 11.2], "RPBE": [0.0, 0.0, 13.0, 13.1, 13.1], "log10_prefactor": 14.7}, {"step": "Br* + OH* → HBr* + O*", "times": "5", "note": "Its lowest proposed path had no saddle. Any further barrier is the height of a pose on that path over the lowest one.", "rev-vdW-DF2": [1.22, 1.22, 2.2, 4.0, 5.4], "r²SCAN+rVV10": [1.39, 1.39, 0.4, 2.6, 4.1], "optB88-vdW": [1.17, 1.17, 2.6, 4.4, 5.6], "RPBE": [1.05, 1.05, 3.0, 4.7, 5.9], "log10_prefactor": 14.7}, {"step": "H* + O* → OH*", "times": "5", "rev-vdW-DF2": [1.28, 1.82, -5.5, -2.1, 0.2], "r²SCAN+rVV10": [1.41, 1.96, -6.9, -3.3, -0.8], "optB88-vdW": [1.27, 1.85, -5.8, -2.4, 0.0], "RPBE": [1.29, 1.79, -5.1, -1.8, 0.5], "bonds_at_the_saddle": "O–H 1.16 Å", "log10_prefactor": 13.9}]}, {"dose": "H2", "sum": "5/2 H2(g) → 5 H*", "steps": [{"step": "H2(g) → H2*", "times": "5/2", "rev-vdW-DF2": [-0.43, 0.0, 5.8, 5.7, 5.7], "r²SCAN+rVV10": [-0.58, 0.0, 5.8, 5.7, 5.7], "optB88-vdW": [-0.37, 0.0, 5.8, 5.7, 5.7], "RPBE": [-0.25, 0.0, 5.8, 5.7, 5.7]}, {"step": "H2* → 2 H*", "times": "5/2", "rev-vdW-DF2": [-1.03, 0.04, 13.0, 13.1, 13.0], "r²SCAN+rVV10": [-1.21, 0.02, 13.0, 13.1, 13.1], "optB88-vdW": [-1.0, 0.06, 12.9, 12.9, 12.9], "RPBE": [-1.01, 0.05, 13.0, 13.0, 13.0], "bonds_at_the_saddle": "H–H 1.05 Å", "log10_prefactor": 13.4}]}]}, "competing_reactions": {"fastest_steps_of_each_reactant_and_ligand": {"WBr5*": [{"step": "WBr5* → WBr2* + 3 Br*, with no saddle by assumption", "values": "as above"}, {"step": "WBr5* → WBr4* + Br*", "note": "In DFT further bonds parted beyond its top.", "rev-vdW-DF2": [-1.13, 0.02, 12.1, 12.1, 12.1], "r²SCAN+rVV10": [-1.24, 0.02, 12.1, 12.1, 12.1], "optB88-vdW": [-1.11, 0.03, 12.0, 12.0, 12.1], "RPBE": [-1.01, 0.05, 11.8, 11.9, 12.0], "bonds_at_the_saddle": "W–Br 2.79 Å", "log10_prefactor": 12.3}, {"step": "WBr5* → WBr5(g)", "rev-vdW-DF2": [6.15, 6.15, -46.5, -35.2, -27.4], "r²SCAN+rVV10": [6.75, 6.75, -52.9, -40.5, -31.9], "optB88-vdW": [5.93, 5.93, -44.2, -33.3, -25.8], "RPBE": [3.9, 3.9, -22.5, -15.5, -10.6], "log10_prefactor": 18.8}], "O2*": [{"step": "O2* → 2 O*, with no saddle by assumption", "note": "Many starts of O2* fell apart as they relaxed on the learned potential PET-MAD, so the simulation lets it split and rejoin with no saddle, beside any path that has one. DFT didn't test that.", "reaction_energy_eV": {"rev-vdW-DF2": -6.97, "r²SCAN+rVV10": -7.58, "optB88-vdW": -6.98, "RPBE": -6.43}}, {"step": "O2* → 2 O*", "rev-vdW-DF2": [-6.97, 0.11, 11.4, 11.6, 11.7], "r²SCAN+rVV10": [-7.58, 0.09, 11.6, 11.8, 11.9], "optB88-vdW": [-6.98, 0.1, 11.5, 11.6, 11.8], "RPBE": [-6.43, 0.18, 10.6, 10.9, 11.2], "bonds_at_the_saddle": "O–O 1.30 Å", "log10_prefactor": 12.5}, {"step": "O2* → O2(g)", "rev-vdW-DF2": [1.62, 1.62, -0.9, 2.0, 4.0], "r²SCAN+rVV10": [1.41, 1.41, 1.3, 3.8, 5.5], "optB88-vdW": [1.65, 1.65, -1.2, 1.7, 3.7], "RPBE": [1.17, 1.17, 3.9, 5.9, 7.3], "log10_prefactor": 16.2}], "H2*": [{"step": "H2* → 2 H*", "values": "as above"}, {"step": "H2* → H2(g)", "rev-vdW-DF2": [0.43, 0.43, 10.3, 11.0, 11.5], "r²SCAN+rVV10": [0.58, 0.58, 8.8, 9.7, 10.4], "optB88-vdW": [0.37, 0.37, 11.0, 11.5, 11.9], "RPBE": [0.25, 0.25, 12.2, 12.6, 12.8], "log10_prefactor": 14.8}]}, "the_precursor_alone": {"about": "One dose and purge of the precursor on the clean face at 400 °C, in rev-vdW-DF2's simulation.", "gases_given_off_less_taken_up_per_nm2": {"WBr5(g)": -1800, "WBr4(g)": 1800, "Br2(g)": 890, "Br(g)": 0.23}, "left_on_each_nm2": {"Br*": 8.7}, "doubt": "For its gases to leave at 400 °C, the model's crowding has to weaken their binding: WBr4's by at least 3.2 eV, Br2's by at least 3.0 eV and Br's by at least 1.8 eV. On a real face they may stay, or react in another way.", "one_of_its_routes": "WBr5(g) → WBr4(g) + 1/2 Br2(g)", "steps": [{"step": "WBr5(g) → WBr5*", "values": "as above"}, {"step": "WBr5* → WBr4* + Br*", "values": "as above"}, {"step": "WBr4* → WBr4(g)", "rev-vdW-DF2": [5.88, 5.88, -43.3, -32.6, -25.1], "r²SCAN+rVV10": [6.17, 6.17, -46.4, -35.1, -27.2], "optB88-vdW": [5.68, 5.68, -41.2, -30.8, -23.6], "RPBE": [3.65, 3.65, -19.6, -13.0, -8.4], "log10_prefactor": 19.1}, {"step": "2 Br* → Br2(g)", "times": "1/2", "note": "No minimum was found for Br2*, whose pieces stand for it.", "rev-vdW-DF2": [5.32, 5.32, -40.1, -30.3, -23.5], "r²SCAN+rVV10": [5.9, 5.9, -46.3, -35.5, -27.9], "optB88-vdW": [5.25, 5.25, -39.3, -29.7, -23.0], "RPBE": [4.37, 4.37, -29.9, -22.0, -16.4], "log10_prefactor": 16.4}]}, "by_thermodynamics": {"about": "Each reactant's most favourable overall reaction by itself or with the film, whatever its rate, among the calculated solids and this network's gases, by rev-vdW-DF2's free energy at 300 °C.", "WBr5": "none", "O2": {"reaction": "0.7234 W(s) + O2(g) → 0.04255 W17O47(s)", "electronic energy, and free energy at 200, 300 and 400 °C with each gas at 1 bar, in eV": {"rev-vdW-DF2": [-6.19, -5.28, -5.1, -4.92], "r²SCAN+rVV10": [-6.32, -5.42, -5.24, -5.06], "optB88-vdW": [-6.47, -5.56, -5.38, -5.2], "RPBE": [-5.42, -4.51, -4.33, -4.15]}, "agreement": "The functionals agree on the sign at 300 °C, where they differ by up to 1.05 eV, or 21% of its mean size."}, "H2": "none"}, "decomposition_in_the_gas": {"method": "Single points in Gaussian bases in our DFT code, on PBE0-D3(BJ) structures, for the single steps that a search with the learned potential OrbMol-v2 found likeliest. Saddles have transition-state theory's rates, and bonds that break without one a ceiling, from rejoining at every collision. The rates are for 10 Pa of the vapour in 100 Pa of N2, and are forward ones alone, so less is lost where the products rejoin. Surfaces, chains and routes of several steps aren't counted, and can be far faster. Against 5 measured rates of silanes' and aluminium alkyls' eliminations at high pressure, the rates were off by a mean factor of 18.1 in ωB97M-V, 19.8 in PBE0-D3(BJ) and 86.0 in r²SCAN-D4. As free-energy barriers, in ωB97M-V, 8 differences between them of over 0.2 eV (0.68 on average) were 29% off, and 100% had the right sign. So ωB97M-V missed our pass mark (tenfold, with differences under 50% off and 85% right in sign). No transition metal's rate was checked, nor the slowing at low pressure. These rates aren't in the simulation.", "WBr5": {"fastest_at_400_°C": "WBr5 → WBr4 + Br", "log10 of a ceiling on the calculated channels' forward rate per second at 200, 300 and 400 °C": {"ωB97M-V": [-2.6, 0.2, 1.9], "PBE0-D3(BJ)": [-5.3, -1.8, 0.4], "r²SCAN-D4": [-6.3, -2.6, -0.2], "ωB97M(2)": [-5.9, -2.2, 0.1], "CCSD(T)": [-4.8, -1.4, 0.7]}}, "O2": {"fastest_at_400_°C": "O2 → 2 O", "log10 of a ceiling on the calculated channels' forward rate per second at 200, 300 and 400 °C": {"ωB97M-V": [-48.3, -38.7, -32.0], "PBE0-D3(BJ)": [-49.1, -39.4, -32.5], "r²SCAN-D4": [-51.4, -41.2, -34.1], "ωB97M(2)": [-47.9, -38.4, -31.7], "CCSD(T)": [-45.8, -36.6, -30.2]}}, "H2": {"fastest_at_400_°C": "H2 → 2 H", "log10 of a ceiling on the calculated channels' forward rate per second at 200, 300 and 400 °C": {"ωB97M-V": [-39.8, -31.6, -25.8], "PBE0-D3(BJ)": [-38.0, -30.1, -24.5], "r²SCAN-D4": [-39.4, -31.3, -25.6], "ωB97M(2)": [-39.8, -31.6, -25.8], "CCSD(T)": [-40.2, -31.9, -26.1]}}}}, "simulated_growth": {"about": "Simulated every 25 °C. Growth is the metal's atoms a nm² in the last cycle, and counts from 0.15. It's unlimited, as in chemical vapour deposition, if it's over 30 or if a dose of the precursor by itself still deposits over a quarter as much after 200 to 1,900 s of it, on the shared steps, which lack any traps or routes that this cycle's add. That deposit may then still be changing, by tenfold or more. What one reactant deposits otherwise is named at about that share, and etching is a net loss of the metal. Such rates assume an endless supply of gas. Self-limited growth needn't be saturated, since the cycle may clear the residues that stop a reactant by itself. A window is where growth is self-limited, the metal's share of the deposit is within 9 at.% of the film's, the precursor doesn't go on depositing with its residues, and no foreign solid is named. One is named only if it's favoured at the end of every dose (in unlimited growth, of the precursor's), among the elements and the incomplete set of compounds, nearly all binary, that were calculated. The face also has to hold over one atom a nm² of each of its foreign elements, even if only in whole ligands, so a solid may be favoured within a window too. Of several, the one that gains most for each of its atoms is named, though another may be more stable. All four functionals put every checked deposition from a halide, a carbonyl or RuO4 too far uphill, by about half of its enthalpy's mean size, so a lack of growth, or etching, may be false even where they agree.", "doubt": "WBr4 (which is assumed to be as volatile as WCl4) leaves as fast as its vapour pressure in the model allows at 150 °C in rev-vdW-DF2; 200 °C in optB88-vdW. That rate is an upper bound, and the pressure can be several powers of ten off, so any etching, onset or end of growth there is unsure. Near or below the simulated amounts of O*, DFT's layers rebuild the face or react, so their saturation is unsure, and a real face may go on reacting.", "rev-vdW-DF2": {"outcomes": {"50 to 475 °C": "no growth of W, with solid W17O47 favoured", "500 to 650 °C": "no growth of W"}, "°C": [100, 150, 200, 250, 300, 350, 400], "W in a cycle": [0, 0, 0, 0, 0, 0, 0], "W from the precursor alone": [0, 0, 0, 0, 0, 0, 0], "at_400_°C_where_the_cycles_give_no_growth": {"left_on_each_nm2": {"O*": 14}}}, "r²SCAN+rVV10": {"outcomes": {"50 °C": "no growth of W, with solid W17O47 favoured", "75 °C": "no growth of W, with solid WO3 favoured", "100 °C": "no growth of W, with solid W17O47 favoured", "125 °C": "no growth of W, with solid WO3 favoured", "150 to 475 °C": "no growth of W, with solid W17O47 favoured", "500 to 650 °C": "no growth of W"}, "°C": [100, 150, 200, 250, 300, 350, 400], "W in a cycle": [0, 0, 0, 0, 0, 0, 0], "W from the precursor alone": [0, 0, 0, 0, 0, 0, 0], "at_400_°C_where_the_cycles_give_no_growth": {"left_on_each_nm2": {"O*": 14}}}, "optB88-vdW": {"outcomes": {"50 to 550 °C": "no growth of W, with solid W17O47 favoured", "575 to 650 °C": "no growth of W"}, "°C": [100, 150, 200, 250, 300, 350, 400], "W in a cycle": [0, 0, 0, 0, 0, 0, 0], "W from the precursor alone": [0, 0, 0, 0, 0, 0, -0.069], "at_400_°C_where_the_cycles_give_no_growth": {"left_on_each_nm2": {"O*": 14}}}, "RPBE": {"outcomes": {"50 to 175 °C": "no growth of W, with solid WO3 favoured", "200 to 475 °C": "no growth of W, with solid W17O47 favoured", "500 to 650 °C": "no growth of W"}, "°C": [100, 150, 200, 250, 300, 350, 400], "W in a cycle": [0, 0, 0, 0, 0, 0, 0], "W from the precursor alone": [0, 0, 0, 0, -0.015, -0.1, -1.5], "at_400_°C_where_the_cycles_give_no_growth": {"left_on_each_nm2": {"O*": 14}}}, "rev-vdW-DF2, if every adsorbate crowds every other": {"50 to 650 °C": "no growth of W, with solid W17O47 favoured"}, "rev-vdW-DF2, if a metal atom can join or leave the film with one halogen, as at a kink": {"50 to 475 °C": "no growth of W, with solid W17O47 favoured", "500 to 650 °C": "no growth of W"}}, "one_simulated_cycle": {"about": "Cycle 3 of rev-vdW-DF2's simulation at 400 °C, on each nm². Only the largest amounts are given.", "doses": [{"dose": "WBr5", "gases_given_off_less_taken_up": {}, "left_after_its_purge": {"O*": 14}}, {"dose": "O2", "gases_given_off_less_taken_up": {"O2(g)": -2.6}, "left_after_its_purge": {"O*": 19}}, {"dose": "H2", "gases_given_off_less_taken_up": {"H2(g)": -5.2, "H2O(g)": 5.2}, "left_after_its_purge": {"O*": 14}}]}, "simulated_window_up_to_400_°C": {"rev-vdW-DF2": "none", "r²SCAN+rVV10": "none", "optB88-vdW": "none", "RPBE": "none", "agreement": "No functional has one.", "rev-vdW-DF2, if every adsorbate crowds every other": "none", "rev-vdW-DF2, if the steps whose tops weren't found have no barrier": "none", "rev-vdW-DF2, if a metal atom can join or leave the film with one halogen, as at a kink": "none"}}